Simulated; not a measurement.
{"formula": "Li6Sn2O7", "space_group": "P-1", "property": "band gap", "method": {"name": "HSE06, without phonons or spin–orbit coupling, but for the values that name the coupling", "program": "dft", "known_error": "In our tests on crystals other than halides to which it gave 4 to 6 eV, HSE06 missed 14 measured band gaps by 0.4 eV on average, nearly always too narrow, and 28 edges of absorption by as much, either way."}, "notes": ["The change that spin–orbit coupling makes to the gap is from HSE06 made self-consistent with it.", "Coordinates of k are in the reciprocal axes of the conventional cell."], "values": {"band_gap_eV": 4.64, "gap_type": "direct", "valence_top_at": "Γ", "conduction_bottom_at": "Γ", "least_direct_gap_eV": 4.64, "band_gap_with_spin_orbit_eV": 4.64, "least_direct_gap_with_spin_orbit_eV": 4.64}, "structure": {"cell": {"a": 5.234, "b": 5.254, "c": 5.957, "alpha": 72.48, "beta": 88.84, "gamma": 79.25}, "sites": [["Li", "2i", 0.1296, 0.2831, 0.1698], ["Li", "2i", 0.1327, 0.3317, 0.6742], ["Li", "2i", 0.4344, 0.7368, 0.5604], ["Sn", "2i", 0.357, 0.7554, 0.0689], ["O", "1a", 0, 0, 0], ["O", "2i", 0.2382, 0.5153, 0.3659], ["O", "2i", 0.2702, 0.5155, 0.8743], ["O", "2i", 0.4956, -0.0002, 0.2353]], "relaxed_in": "r²SCAN", "starting_structure": "a calculated one from the Open Quantum Materials Database"}, "ground_state": {"method": "r²SCAN", "program": "dft", "energy_above_hull_meV_per_atom": 11, "band_gap_eV": 3.58, "band_gap_with_spin_orbit_eV": 3.59, "magnetic_order": "none"}, "notes_on_the_results": {"notes": ["The valence bands are as high at the zone-boundary point k = (0.5, 0, −0.5), to within 0.01 eV."]}, "run_times": {"this_property": ["HSE06 single point with band energies, 2 runs (15 atoms): 9 s (36 k-points, bands at 1 k-point) and 12 s (48 k-points, bands at 5 k-points) on 16 vCPUs (AMD EPYC).", "HSE06+SOC single point with band energies (15 atoms, 36 k-points, bands at 1 k-point): 70 s on 16 vCPUs (AMD EPYC).", "Together these used 24 vCPU-minutes."]}}